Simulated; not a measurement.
{"what": "The passage of one Ir atom through monolayer 1T-ZrS₂ with two S vacancies, one in each face and as close as they can be.", "series": ["Metals through monolayer 1T-ZrS₂ with two S vacancies, one in each face and as close as they can be (the metal changes)", "Ir through openings in monolayer 1T-ZrS₂ (the opening changes)", "Ir through sheets with two chalcogen vacancies, one in each face and as close as they can be (the sheet changes)"], "method": "Plane-wave PAW DFT in our DFT code, with a smooth cutoff about 570 eV, Gaussian smearing of 0.01 eV, a dipole correction and a search for lower electronic states at each minimum and top. Structures, and every value that names no other method, are from r²SCAN+rVV10 on Γ alone, at its own lattice constant. The values of HSE06+rVV10, rev-vdW-DF2, RPBE are single points at those structures, and not their own minima or saddles. HSE06's rVV10 has our DFT code's own fitted damping. RPBE has no dispersion. Each value under energies includes the change that r²SCAN+rVV10 gave on a Γ-centred 3×3 k-mesh. The periodic cell is neutral, with one guest, and the sheet free-standing, with no substrate, metal film or field. Energies are static, with no zero-point or thermal terms, and with collinear spin and no spin–orbit coupling.", "search": "The learned potential PET-MAD-S 1.6 proposed the structures: it dropped the atom on up to ten spots of each face (or of one, where they're alike) and put it at 16 random places in the sheet, all within 3.4 Å of the defect's middle, and relaxed 13 ways through, of which 2 had their minima relaxed in DFT. The minima and tops given here were then relaxed in r²SCAN+rVV10, with every atom free and the cell fixed, the tops by a climbing elastic band. The atom was also dropped into the widest channel in r²SCAN+rVV10 itself. The path is the lowest over all those hops, which may be joined through copies by symmetry. Hops that looked far lower than the highest weren't climbed. No path was tried on which the atom stays behind in place of one of the sheet's, so a lower route may exist.", "lab_check": "The barriers are unchecked, as we found no measured one for a metal's passage through a known opening. Against related measurements, mostly on supported sheets or bulk crystals, r²SCAN+rVV10 missed two of our marks. Taking a top under the free atom's energy plus 0.3 eV as passable, it gave 4 of 5 reported outcomes (3 of them inferred with DFT's help), but not the only one that was blocked, Au at bilayer silica. For K on graphene it gave a binding 46% (0.46 eV) stronger, and a height just over 7% lower, than those on graphite, against marks of 25% and 7%. It met our marks on 6 bond lengths in graphene's holes (1.2% off on average; 4 are EXAFS fits of N-doped carbon powders) and on adatoms' sites and magnetism (5 of 6 right, but not Co's site).", "known_errors": "The search can miss a lower path or minimum. A second one, with other random starts and twice the effort, moved 5 of 58 random cases' barriers by over 0.1 eV: one down by 0.4 eV (53%), and four up by 8 to 14%. Another learned potential led DFT to a barrier over 0.1 eV lower in 2 of 27 (by 4 to 5%), and to such a deeper minimum in 1 of 28 (by 7% of its binding). Cells about twice as large moved 10 barriers by 0.05 eV on average (1.5% of their mean, but 45% of the smallest), and their binding energies by up to 7%, though the cases that depend most on the k-mesh weren't among them. In 4 cases VASP, on the same structures, differed by up to 0.02 eV in the barrier (at most 8%) and up to 0.13 eV in the binding energy (29% of that one).", "definitions": "A minimum counts if the guest has pulled none of the sheet's atoms from its place and lies within 4.2 Å of the defect's axis, or else only where no other was found. A landing is the lowest such one that an atom dropped from that side relaxed into, which can lie within the sheet, or at which the proposed paths stopped at over 1.9 Å from the middle on that side, if the way from there has the same top. A barrier is the path's top over that landing, so it leaves out the energy to get away again afterwards. The binding energy is the free atom's and the empty sheet's, less that of the deepest minimum that counts, which needn't lie on the path. A height is over the sheet's middle plane, as that lies about the atom. The solid metal is fcc Ir.", "empty_sheet": {"cell": "Zr16S30", "unstrained_lattice_constant_A": 3.678, "faces_are_alike": true, "widest_straight_channel_radius_to_the_nuclei_A": 2.24, "cell_moment_muB": {"r²SCAN+rVV10": 2.0, "HSE06+rVV10": 2.0, "rev-vdW-DF2": 2.0, "RPBE": 2.0}, "about_the_moments": "On the finer k-mesh r²SCAN+rVV10 gives the cell 2.22 μB, so these moments, and the splitting of any levels, come partly from the coarser one.", "highest_filled_and_lowest_empty_level_from_the_upper_vacuum_eV": {"r²SCAN+rVV10": [-5.22, -5.12], "HSE06+rVV10": [-5.25, -4.98]}, "about": "This is the lowest form that was found from starts near the plain cut. One whose atoms have hopped to other sites could be lower.", "largest_move_as_the_opening_relaxed_A": 0.41}, "free_atom_moment_muB": {"r²SCAN+rVV10": 3.0, "HSE06+rVV10": 3.0, "rev-vdW-DF2": 3.0, "RPBE": 3.0}, "outcome": "In r²SCAN+rVV10 the opening holds the atom 2.5 eV more tightly than the perfect sheet does, so getting away costs more than passing.", "energies": {"barrier_from_above_eV": {"r²SCAN+rVV10": 1.69, "HSE06+rVV10": 1.71, "rev-vdW-DF2": 1.54, "RPBE": 1.68}, "binding_energy_eV": {"r²SCAN+rVV10": 7.76, "HSE06+rVV10": 7.57, "rev-vdW-DF2": 7.84, "RPBE": 6.66}, "top_over_the_free_atom_eV": {"r²SCAN+rVV10": -6.06, "HSE06+rVV10": -5.86, "rev-vdW-DF2": -6.3, "RPBE": -4.98}, "deepest_minimum_over_the_solid_metal_eV": {"r²SCAN+rVV10": -0.18}, "top_over_the_solid_metal_eV": {"r²SCAN+rVV10": 1.52}, "deepest_minimum_over_an_adatom_on_the_perfect_sheet_eV": {"r²SCAN+rVV10": -2.5, "HSE06+rVV10": -2.44, "rev-vdW-DF2": -2.21, "RPBE": -2.09}, "top_over_an_adatom_on_the_perfect_sheet_eV": {"r²SCAN+rVV10": -0.81, "HSE06+rVV10": -0.73, "rev-vdW-DF2": -0.67, "RPBE": -0.41}}, "agreement": {"barrier_from_above": "The 4 functionals span 0.17 eV (10% of r²SCAN+rVV10's value), and agree on the sign.", "binding_energy": "The 4 functionals span 1.18 eV (15% of r²SCAN+rVV10's value), and agree on the sign.", "top_over_the_free_atom": "The 4 functionals span 1.32 eV (22% of r²SCAN+rVV10's value), and agree on the sign."}, "rates": {"about": "log₁₀ of the passages a second of an atom at the upper landing, by Arrhenius's law with an assumed, and not calculated, attempt frequency of 10¹³ per second. It leaves out getting away on the far side, and the atom's leaving by easier ways.", "at_100_C": {"r²SCAN+rVV10": -9.8, "HSE06+rVV10": -10.1, "rev-vdW-DF2": -7.8, "RPBE": -9.7, "spread_in_decades": 2.3}, "at_400_C": {"r²SCAN+rVV10": 0.3, "HSE06+rVV10": 0.2, "rev-vdW-DF2": 1.5, "RPBE": 0.4, "spread_in_decades": 1.3}}, "landing_from_above": {"height_A": 1.52, "nearest_neighbours_A": {"Zr": [2.52, 2.55, 2.55]}, "guest_hirshfeld_moment_muB": 0.0, "guest_bader_charge_e": -1.12, "largest_move_of_a_sheet_atom_A": 0.54, "cell_moment_muB": {"r²SCAN+rVV10": 1.0, "HSE06+rVV10": 1.0, "rev-vdW-DF2": 1.0, "RPBE": 1.0}, "about_the_moments": "On the finer k-mesh r²SCAN+rVV10 gives the cell 0.78 μB, so these moments, and the splitting of any levels, come partly from the coarser one.", "highest_filled_and_lowest_empty_level_from_the_upper_vacuum_eV": {"r²SCAN+rVV10": [-5.19, -5.02], "HSE06+rVV10": [-5.23, -4.86]}}, "top_of_the_path": {"height_A": -0.23, "nearest_neighbours_A": {"Zr": [2.43, 2.46, 2.58], "S": [2.51]}, "guest_hirshfeld_moment_muB": 0.0, "guest_bader_charge_e": -1.03, "largest_move_of_a_sheet_atom_A": 0.56, "cell_moment_muB": {"r²SCAN+rVV10": 1.0, "HSE06+rVV10": 1.0, "rev-vdW-DF2": 1.0, "RPBE": 1.0}, "about_the_moments": "On the finer k-mesh r²SCAN+rVV10 gives the cell 0.77 μB, so these moments, and the splitting of any levels, come partly from the coarser one.", "highest_filled_and_lowest_empty_level_from_the_upper_vacuum_eV": {"r²SCAN+rVV10": [-5.31, -5.18], "HSE06+rVV10": [-5.38, -5.04]}, "energy_of_bending_the_sheet_alone_eV": 0.87}, "path": {"about": "From above to below, in r²SCAN+rVV10, without the finer mesh. Energies count from the landing from above, and the images' include the smearing's entropy.", "steps": [{"minimum_eV": 0.0, "height_A": 1.52, "nearest_neighbours_A": {"Zr": [2.52, 2.55, 2.55]}}, {"hop": "climbed", "top_eV": 0.51, "images_height_A": [1.52, 1.37, 1.13, 1.0, 1.0, 1.05], "images_eV": [0.0, 0.08, 0.28, 0.51, 0.34, 0.28], "images_cell_moment_muB": [1.0, 1.0, 1.0, 1.0, 1.0, 1.0]}, {"minimum_eV": 0.28, "height_A": 1.05, "nearest_neighbours_A": {"S": [2.44, 2.44], "Zr": [2.54, 2.54, 2.62]}}, {"hop": "climbed", "top_eV": 1.82, "images_height_A": [1.05, 0.94, 0.51, -0.23, -0.97, -1.41, -1.51], "images_eV": [0.28, 0.38, 0.98, 1.82, 0.93, 0.1, 0.0], "images_cell_moment_muB": [1.0, 1.0, 1.0, 1.0, 1.0, 1.0, 1.0]}, {"minimum_eV": 0.0, "height_A": -1.52, "nearest_neighbours_A": {"Zr": [2.52, 2.55, 2.55]}}], "crosses_this_far_from_the_axis_A": 0.9, "higher_paths_tops_eV": [1.87]}, "structures": {"about": "Cartesian positions in Å, from r²SCAN+rVV10, of the guest and of 24 of the sheet's atoms about its way.", "cell": [[14.714, 0.0, 0.0], [-7.357, 12.742, 0.0], [0.0, 0.0, 17.0]], "empty": ["Zr -1.08 1.88 0.00", "Zr -2.81 4.87 0.00", "S -0.90 3.76 1.49", "S -2.80 2.66 -1.49", "Zr 2.81 -4.87 0.00", "Zr 1.08 -1.88 0.00", "S 2.80 -2.66 1.49", "S 0.90 -3.76 -1.49", "Zr 3.03 1.75 -0.27", "S 4.54 0.57 1.35", "S 2.62 -0.50 -1.39", "Zr 0.93 4.80 -0.05", "S 2.76 3.65 1.35", "S 0.88 2.52 -1.39", "Zr 4.62 -1.59 -0.05", "S -4.75 -2.74 1.58", "Zr -4.62 1.59 0.05", "S -2.62 0.50 1.38", "S -4.54 -0.57 -1.35", "Zr -0.93 -4.80 0.05", "S 0.93 -5.82 1.49", "Zr -3.03 -1.75 0.27", "S -0.88 -2.52 1.39", "S -2.76 -3.65 -1.35"], "landing_from_above": ["Ir 0.91 0.52 1.57", "Zr -0.82 1.81 0.21", "Zr -2.79 4.81 -0.08", "S -0.89 3.85 1.51", "S -2.70 2.60 -1.39", "Zr 2.77 -4.82 -0.08", "Zr 1.16 -1.62 0.21", "S 2.88 -2.70 1.51", "S 0.91 -3.64 -1.39", "Zr 2.63 1.52 0.01", "S 4.59 0.49 1.40", "S 2.72 -0.58 -1.48", "Zr 0.96 4.82 -0.10", "S 2.72 3.73 1.40", "S 0.86 2.65 -1.48", "Zr 4.66 -1.58 -0.10", "S -4.78 -2.76 1.61", "Zr -4.59 1.59 0.02", "S -2.67 0.51 1.43", "S -4.49 -0.58 -1.34", "Zr -0.92 -4.76 0.02", "S 0.95 -5.83 1.43", "Zr -3.03 -1.75 0.35", "S -0.90 -2.57 1.43", "S -2.75 -3.60 -1.34"], "top_of_the_path": ["Ir -0.68 -0.51 -0.27", "Zr -1.17 1.84 0.26", "Zr -2.82 4.85 0.16", "S -0.88 3.88 1.67", "S -2.86 2.67 -1.29", "Zr 2.83 -4.90 0.00", "Zr 1.27 -1.94 -0.53", "S 2.79 -2.61 1.29", "S 0.97 -4.04 -1.72", "Zr 2.99 1.72 -0.35", "S 4.46 0.54 1.30", "S 2.89 -0.47 -1.68", "Zr 0.89 4.72 0.07", "S 2.81 3.59 1.37", "S 0.80 2.53 -1.27", "Zr 4.69 -1.62 -0.15", "S -4.68 -2.72 1.55", "Zr -4.66 1.61 0.18", "S -2.91 0.54 1.63", "S -4.60 -0.48 -1.34", "Zr -0.93 -4.72 -0.13", "S 0.90 -5.75 1.43", "Zr -2.95 -1.66 0.14", "S -0.71 -2.57 1.18", "S -2.84 -3.64 -1.45"]}, "run_times": ["relaxation with r²SCAN+rVV10 in our DFT code (3 atoms): 7 s on 8 vCPUs (AMD EPYC).", "starting structures, relaxed by the learned potential PET-MAD-S 1.6 (46 atoms): 48 s on 4 vCPUs (AMD EPYC).", "r²SCAN+rVV10 relaxations in our DFT code, with searches for lower electronic states, 24 runs (46 to 47 atoms): 164 to 991 s each on 16 vCPUs (AMD EPYC, Intel Xeon).", "a search for resting places and paths, by the learned potential PET-MAD-S 1.6 (47 atoms): 574 s on 8 vCPUs (AMD EPYC).", "r²SCAN+rVV10 climbing elastic band in our DFT code, with a search for lower electronic states at its top, 4 runs (47 atoms): 553 to 1,516 s each on 16 vCPUs (AMD EPYC, Intel Xeon).", "single points in our DFT code, with searches for lower electronic states, by r²SCAN+rVV10, rev-vdW-DF2, RPBE, 4 runs (1 to 47 atoms): 139 to 1,691 s each on 16 vCPUs (AMD EPYC, Intel Xeon).", "HSE06+rVV10 single point in our DFT code, started from r²SCAN+rVV10's, with searches for lower electronic states, 4 runs (1 to 47 atoms): 32 to 66 s each on one H200.", "single points in our DFT code, with searches for lower electronic states, by r²SCAN+rVV10 (46 atoms): 256 s on 16 vCPUs (Intel Xeon).", "r²SCAN+rVV10 relaxation of the solid metal in our DFT code (1 atoms): 9 s on 8 vCPUs (AMD EPYC)."]}